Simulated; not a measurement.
{"formula": "Ca2ZnP2", "space_group": "P6_3/mmc", "property": "electric field gradients and quadrupole couplings", "method": {"name": "r²SCAN", "program": "dft", "known_error": "In our tests on 74 crystals, 83 quadrupole couplings of various elements lay typically 10% from the measured ones, and within 25% four times in five, though small ones can be far off."}, "notes": ["The gradients are for atoms at rest. Vzz is the tensor's principal value of largest size. A coupling is the size of eQVzz/h, for the isotope's tabulated quadrupole moment Q (Stone, IAEA, INDC(NDS)-0833, 2021). A site's number counts its element's sites in the structure's order."], "values": {"sites": {"Ca": {"Vzz_1e21_V_per_m2": 1.45, "asymmetry": 0.0, "isotope": "43Ca", "quadrupole_coupling_size_MHz": 1.43, "highest_NQR_line_MHz": 0.306}, "Zn": {"Vzz_1e21_V_per_m2": 9.84, "asymmetry": 0.0, "Vzz_axis": "along c", "isotope": "67Zn", "quadrupole_coupling_size_MHz": 29.0, "highest_NQR_line_MHz": 8.71}, "P1": {"Vzz_1e21_V_per_m2": 4.6, "asymmetry": 0.0}, "P2": {"Vzz_1e21_V_per_m2": -5.17, "asymmetry": 0.0}}}, "structure": {"cell": {"a": 4.125, "c": 15.051}, "sites": [["Ca", "4f", "1/3", "2/3", 0.5966], ["Zn", "2b", 0, 0, 0.25], ["P", "2a", 0, 0, 0], ["P", "2c", "1/3", "2/3", 0.25]], "relaxed_in": "r²SCAN", "starting_structure": "a calculated one from the Open Quantum Materials Database"}, "ground_state": {"method": "r²SCAN", "program": "dft", "energy_above_hull_meV_per_atom": 70, "magnetic_order": "none"}, "notes_on_the_results": {"notes": ["The remaining notes are on the crystal's structure and ground state.", "The crystal lies 70 meV per atom above another structure of this formula, one built by analogy with a form of Ca₂CdP₂, in space group Cmc2_1.", "At its size, the gap in r²SCAN is typically 20 to 40% too narrow, by our tests, and can be under half the real one."]}, "run_times": {"this_property": ["r²SCAN single point with electric field gradients (10 atoms, 243 k-points): 14 s on 4 vCPUs (Intel Xeon)."]}}